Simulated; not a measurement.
{"formula": "HgS", "space_group": "P4_2/mnm", "property": "band gap", "method": {"name": "HSE06, without phonons or spin–orbit coupling, but for the values that name the coupling", "program": "dft", "known_error": "In our tests on 27 semiconductors to which it gave under 1 eV, HSE06 missed the measured gap by 0.2 eV on average."}, "notes": ["The change that spin–orbit coupling makes to the gap is from HSE06 made self-consistent with it."], "caution": "The crystal's structure or ground state is in some doubt; see the notes after the results.", "structure": {"cell": {"a": 7.131, "c": 4.223}, "sites": [["Hg", "4f", 0.1873, 0.1873, 0], ["S", "4g", 0.1803, 0.8197, 0]], "relaxed_in": "r²SCAN+rVV10", "starting_structure": "a calculated one from the Alexandria database"}, "values": {"band_gap_eV": 0.55, "gap_type": "direct", "valence_top_at": "Γ", "conduction_bottom_at": "Γ", "least_direct_gap_eV": 0.55, "band_gap_with_spin_orbit_eV": 0.54, "least_direct_gap_with_spin_orbit_eV": 0.54}, "measured": ["Measured on HgS (P3221): band gap 2.0 eV.", "Measured on HgS (P3121): band gap 2.0 eV (red form).", "Measured on HgS (trigonal): band gap 2.0 eV (approximate value).", "Measured on HgS (P3121): band gap 2.1 eV (red form).", "Measured on HgS (red HgS, P3121): band gap 2.1 eV."], "ground_state": {"method": "r²SCAN+rVV10", "program": "dft", "energy_above_hull_meV_per_atom": 83, "band_gap_eV": 0.0, "band_gap_with_spin_orbit_eV": 0.0, "magnetic_order": "none"}, "notes_on_the_results": {"notes": ["The structure was relaxed as a metal's, since r²SCAN+rVV10 leaves it no gap.", "The remaining notes are on the crystal's structure and ground state.", "The crystal lies 83 meV per atom above another structure of this formula, a measured one (COD 9012082) in space group P3_221.", "The ground state's bands, in r²SCAN+rVV10, touch or overlap only slightly, and that functional can close a real gap."]}, "run_times": {"this_property": ["HSE06 single point with band energies, 2 runs (8 atoms, 64 k-points): 16 s (bands at 1 k-point) and 19 s (bands at 3 k-points) on 16 vCPUs (AMD EPYC).", "HSE06+SOC single point with band energies, 2 runs (8 atoms, 64 k-points): 79 s (bands at 1 k-point) and 2.4 min (bands at 3 k-points) on 16 vCPUs (AMD EPYC).", "Together these used 69 vCPU-minutes."]}}